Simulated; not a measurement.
{"formula": "Sr2AgAuAs2", "space_group": "P-6m2", "property": "Bader charges", "method": {"name": "r²SCAN+rVV10, with Bader's analysis of the density", "program": "our DFT code", "known_error": "In our tests on over 100 crystals, our DFT code's and VASP's mean charges of an element differed by 0.01 e in the median, and by about 0.3 e at most, in perchlorates, where our DFT code's match a calculation with all the electrons."}, "notes": ["Sites are numbered by element in the order of the structure's list, and are given only where an element's atoms differ by 0.05 e or more.", "A Bader charge is not an oxidation state: in a salt it's usually smaller, and in an alloy it also counts how the atoms share the space.", "Our own script averages the atoms' charges, and gives any maximum of the density on a bond between two like atoms of a non-metal or metalloid to those atoms.", "Electrons between the atoms, as in an electride, count as an atom's unless the density has a maximum there.", "The values leave out spin–orbit coupling."], "values": {"mean_charges_e": {"Sr": 1.45, "Ag": -0.27, "Au": -0.7, "As": -0.97}, "charges_of_unlike_sites_e": {"As1": -0.79, "As2": -1.15}, "mean_basin_volumes_Å3": {"Sr": 18.8, "Ag": 23.8, "Au": 27.4, "As": 28.8}}, "structure": {"cell": {"a": 4.493, "c": 8.368}, "sites": [["Sr", "2g", 0, 0, 0.2505], ["Ag", "1c", "1/3", "2/3", 0], ["Au", "1f", "2/3", "1/3", 0.5], ["As", "1d", "1/3", "2/3", 0.5], ["As", "1e", "2/3", "1/3", 0]], "relaxed_in": "r²SCAN+rVV10", "starting_structure": "a calculated one from the Open Quantum Materials Database"}, "ground_state": {"method": "r²SCAN+rVV10", "program": "our DFT code", "energy_above_hull_meV_per_atom": 1, "magnetic_order": "none"}, "run_times": {"this_property": ["Our DFT code, r²SCAN+rVV10 single point with Bader charges (6 atoms, 726 k-points): 20 s on 4 vCPUs (AMD EPYC)."]}}